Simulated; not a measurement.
{"formula": "CuMoO4", "space_group": "P-1", "property": "band gap", "method": {"name": "HSE06, without phonons or spin–orbit coupling", "program": "dft", "known_error": "In our tests on nine magnetic oxides of copper, HSE06's gap was always wider than the measured one, by 1.4 eV on average."}, "notes": ["Whether the gap is direct is judged in the zone of the magnetic cell, which is twice as large as the crystal's primitive cell and folds its bands.", "Excitations within a partly filled d shell can absorb light far below this gap.", "The remaining notes are on the crystal's structure and ground state.", "r²SCAN can choose the wrong magnetic order, or give one to a crystal that really has none."], "caution": "The crystal's structure or ground state is in some doubt; see the notes after the results.", "structure": {"cell": {"a": 4.742, "b": 4.86, "c": 5.876, "alpha": 88.49, "beta": 80.65, "gamma": 87}, "sites": [["Cu", "2i", 0.0114, 0.2464, 0.3472], ["Mo", "2i", 0.4635, 0.2567, 0.825], ["O", "2i", 0.2349, 0.9022, 0.3796], ["O", "2i", 0.2472, 0.4317, 0.6467], ["O", "2i", 0.2802, 0.9541, 0.9085], ["O", "2i", 0.2885, 0.4257, 0.1227]], "relaxed_in": "r²SCAN", "starting_structure": "a calculated one from the Open Quantum Materials Database"}, "values": {"band_gap_eV": 3.22, "gap_type": "indirect", "least_direct_gap_eV": 3.26, "sizes_of_the_largest_moments_within_atomic_spheres_μB": {"Cu": 0.76}}, "ground_state": {"method": "r²SCAN", "program": "dft", "energy_above_hull_meV_per_atom": 0, "band_gap_eV": 1.14, "magnetic_order": "antiferromagnetic"}, "notes_on_the_results": {"notes": ["The remaining notes are on the crystal's structure and ground state.", "The crystal's relaxation began in space group P2/c with 12 atoms in the primitive cell, and didn't keep that symmetry.", "Against the structure on which the magnetic orders were first compared, the lowest one's relaxation strains the crystal by up to 9.5% and shifts atoms by up to 0.18 Å."]}, "run_times": {"this_property": ["HSE06 single point with band energies (24 atoms, 30 k-points, bands at 10 k-points, spin-polarised): 62 s on 16 vCPUs (AMD EPYC)."]}}